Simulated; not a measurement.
{"guest": "Mg", "face": "C49-TiSi₂(021)", "about": "Mg in place of Ti, from the face inwards. That bears on whether it gathers at the face of a growing film of TiSi2, or is buried in it. The face was cut from the crystal with a = 3.54, b = 13.59, c = 3.57 Å, with Si outermost. By rev-vdW-DF2's static energies this ending would take up more Si even at the film's Si-poor limit, so the real face would probably be partly covered.", "method": "Plane-wave PAW DFT in VASP 6.6.1, with its usual datasets at 450 eV. rev-vdW-DF2 made the structures, from the proposals of the learned potential PET-MAD. RPBE, BEEF-vdW and r²SCAN+rVV10 are single points on those, with all lengths scaled to each one's own lattice. The face is an ideal one, in a small cell with no other defect, and energies are electronic unless they say otherwise. The slab is Ti24Si48, 11.8 Å thick with its lowest 24 atoms held, in a cell of 0.81 nm² by 25.3 Å. Its k-mesh is 2×2 shifted for structures and 4×4 shifted for energies, which are extrapolated from a Gaussian smearing of 0.2 eV, and have a dipole correction. The slab's runs have no spin, and each state was tested for a magnet from one start in rev-vdW-DF2. Against rev-vdW-DF2's, lengths are +0.8% in RPBE, -0.1% in BEEF-vdW, -0.4% in r²SCAN+rVV10. The guest is counted from solid Mg, and the atom that it replaces from solid Ti, which needn't be in equilibrium with this compound.", "search": "One Ti atom was replaced in each of 4 of its planes. At each site, PET-MAD relaxed 32 starts up to 1.5 Å off the site, and DFT the lowest one or two that stayed within 2.4 Å of it and left the other atoms on theirs. Any structure in which whole planes of the film had slid was set aside, even if lower, since these values are for the unfaulted film. The guest may be lower between the atoms, on top of the face, or where a neighbour has filled the site, none of which is sought here, and nor is any barrier.", "known_errors": ["Our check against measurements, mostly quoted ones, had only lone atoms in pure metals, with no halogen and only two on a lattice site. It added the interstitials' zero-point energies. For the deepest H's energy against the enthalpy of solution in the bulk, in 14 cases (H), rev-vdW-DF2 was off by a mean 0.11 eV (24% of their mean size), and by 21% in the changes between them, which met our mark. The first figure is 42% in RPBE, 52% in BEEF-vdW and 23% in r²SCAN+rVV10. For the face's state against the deepest, beside the enthalpy of segregation, in 15 cases (C, S, Si and H), rev-vdW-DF2 was off by a mean 0.29 eV (23% of their mean size), and by 56% in the changes between them, which missed our mark. The first figure is 25% in RPBE, 25% in BEEF-vdW and 30% in r²SCAN+rVV10. Those on a lattice site were off by 0.70 eV (50%) and 0.75 eV (79%), against measurements that we had marked beforehand as weak.", "In random samples, the differences between a case's states and tops moved by a mean 0.01 eV (1% of their mean size) and at most 0.10 eV, in 174 cases, with two more k-points each way in rev-vdW-DF2. Lone atoms' formation energies then moved by a mean 0.01 eV (1% of their mean size) and at most 0.14 eV, in 171 cases. The Bader charges' grid wasn't tested.", "Our DFT code, a second code with its own datasets, differed on the energies between states and tops by a mean 0.02 eV (1% of their mean size) and at most 0.14 eV, in 122 cases, and in r²SCAN+rVV10 by a mean 0.02 eV (1% of their mean size) and at most 0.15 eV, in 122 cases. It didn't repeat the formation energies.", "On lattice sites, a larger slab moved those differences in rev-vdW-DF2 by a mean 0.11 eV (13% of their mean size) and at most 0.53 eV, in 18 cases, and the formation energies by a mean 0.09 eV (5% of their mean size) and at most 0.59 eV, in 20 cases.", "Between the atoms, a larger slab moved those differences in rev-vdW-DF2 by a mean 0.08 eV (4% of their mean size) and at most 0.37 eV, in 9 cases, and the formation energies by a mean 0.05 eV (4% of their mean size) and at most 0.20 eV, in 9 cases.", "With three times the starts, on the same potential, 1 of 119 states and 1 of 15 tops were new or over 0.05 eV lower."], "sites": [{"site_under_the_outermost_atoms_Å": 1.0, "the_guest_lies": "beside or over the vacancy, rather than in it", "formation_energy_eV": {"rev-vdW-DF2": 1.54, "RPBE": 1.62, "BEEF-vdW": 1.67, "r²SCAN+rVV10": 1.76, "range": "0.22 eV, 13% of their mean size", "signs": "agree"}, "energy_over_that_at_4.5_Å_eV": {"rev-vdW-DF2": -1.3, "RPBE": -1.19, "BEEF-vdW": -1.25, "r²SCAN+rVV10": -1.27, "range": "0.11 eV, 9% of their mean size", "signs": "agree"}, "in_rev-vdW-DF2": {"move_off_the_site_Å": 1.13, "height_over_the_clean_face's_outermost_atoms_Å": 0.07, "nearest_neighbours_Å": {"Si": [2.6, 2.66, 2.66, 3.11, 3.11]}, "bader_charge_e": 1.44, "largest_move_of_a_film_atom_Å": 0.17, "it_and_its_neighbours_Å": "Mg 0.00 0.00 0.07; Si -2.12 1.47 -0.27; Si 2.62 0.44 0.03; Si 0.52 -2.60 0.03; Si -2.38 -0.49 -1.87; Si -0.38 2.40 -1.87"}}, {"site_under_the_outermost_atoms_Å": 1.3, "the_guest_lies": "beside or over the vacancy, rather than in it", "formation_energy_eV": {"rev-vdW-DF2": 1.75, "RPBE": 1.76, "BEEF-vdW": 1.85, "r²SCAN+rVV10": 1.92, "range": "0.17 eV, 9% of their mean size", "signs": "agree"}, "energy_over_that_at_4.5_Å_eV": {"rev-vdW-DF2": -1.09, "RPBE": -1.05, "BEEF-vdW": -1.08, "r²SCAN+rVV10": -1.1, "range": "0.05 eV, 5% of their mean size", "signs": "agree"}, "in_rev-vdW-DF2": {"move_off_the_site_Å": 0.85, "height_over_the_clean_face's_outermost_atoms_Å": -0.46, "nearest_neighbours_Å": {"Si": [2.67, 2.67, 2.78, 2.78, 2.93, 3.05, 3.05, 3.11, 3.11], "Ti": [3.18]}, "bader_charge_e": 1.49, "largest_move_of_a_film_atom_Å": 0.31, "it_and_its_neighbours_Å": "Mg 0.00 0.00 -0.46; Si -0.24 2.60 0.11; Si -2.52 -0.70 0.11; Si 2.75 0.41 -0.27; Si 0.59 -2.71 -0.27; Si 2.11 -1.46 -1.86; Si -0.40 2.43 -2.25; Si -2.41 -0.49 -2.25; Si 1.41 1.08 -3.01; Si -0.51 -1.70 -3.01; Ti -2.58 1.78 -1.01"}}, {"site_under_the_outermost_atoms_Å": 4.2, "the_guest_lies": "in the site", "formation_energy_eV": {"rev-vdW-DF2": 2.91, "RPBE": 2.87, "BEEF-vdW": 2.98, "r²SCAN+rVV10": 3.09, "range": "0.22 eV, 7% of their mean size", "signs": "agree"}, "energy_over_that_at_4.5_Å_eV": {"rev-vdW-DF2": 0.07, "RPBE": 0.06, "BEEF-vdW": 0.06, "r²SCAN+rVV10": 0.07, "range": "0.01 eV, of values near zero", "signs": "agree"}, "in_rev-vdW-DF2": {"move_off_the_site_Å": 0.1, "height_over_the_clean_face's_outermost_atoms_Å": -4.1, "nearest_neighbours_Å": {"Si": [2.62, 2.62, 2.62, 2.62, 2.74, 2.77, 2.77, 2.77, 2.86, 2.86], "Ti": [3.18]}, "bader_charge_e": 1.55, "largest_move_of_a_film_atom_Å": 0.09, "it_and_its_neighbours_Å": "Mg 0.00 0.00 -4.10; Si -1.28 -1.33 -2.25; Si 0.79 1.67 -2.25; Si 0.07 -2.25 -5.45; Si 2.13 0.73 -5.45; Si -2.19 1.52 -3.47; Si -2.55 -0.42 -5.09; Si -0.51 2.54 -5.09; Si -0.81 0.56 -6.69; Si 2.64 0.36 -3.08; Si 0.59 -2.60 -3.08; Ti 1.23 -0.85 -1.30"}}, {"site_under_the_outermost_atoms_Å": 4.5, "the_guest_lies": "in the site", "formation_energy_eV": {"rev-vdW-DF2": 2.84, "RPBE": 2.81, "BEEF-vdW": 2.92, "r²SCAN+rVV10": 3.03, "range": "0.22 eV, 8% of their mean size", "signs": "agree"}, "in_rev-vdW-DF2": {"move_off_the_site_Å": 0.09, "height_over_the_clean_face's_outermost_atoms_Å": -4.42, "nearest_neighbours_Å": {"Si": [2.61, 2.61, 2.66, 2.66, 2.7, 2.74, 2.74, 2.78, 2.78, 2.87]}, "bader_charge_e": 1.55, "largest_move_of_a_film_atom_Å": 0.14, "it_and_its_neighbours_Å": "Mg 0.00 0.00 -4.42; Si -2.08 -0.79 -3.06; Si 0.00 2.23 -3.06; Si -0.74 -1.68 -6.34; Si 1.31 1.28 -6.34; Si 2.16 -1.49 -5.07; Si 0.49 -2.53 -3.46; Si 2.53 0.44 -3.46; Si -2.56 -0.42 -5.43; Si -0.52 2.54 -5.43; Si 0.75 -0.52 -1.69"}}], "run_times": ["rev-vdW-DF2 single points on a crystal at several volumes in VASP, 3 runs (2 to 6 atoms): 495 to 1,139 s each on 16 vCPUs (AMD EPYC).", "RPBE single points on a crystal at several volumes in VASP, 3 runs (2 to 6 atoms): 32 to 303 s each on 16 vCPUs (AMD EPYC, Intel Xeon).", "BEEF-vdW single points on a crystal at several volumes in VASP, 3 runs (2 to 6 atoms): 449 to 1,017 s each on 16 vCPUs (AMD EPYC).", "r²SCAN+rVV10 single points on a crystal at several volumes in VASP, 3 runs (2 to 6 atoms): 160 to 1,072 s each on 16 vCPUs (AMD EPYC).", "a search with the learned potential PET-MAD, 5 runs (72 atoms): 45 to 105 s each on 16 vCPUs (AMD EPYC).", "rev-vdW-DF2 relaxation of a slab in VASP, with the learned potential PET-MAD choosing the steps, 6 runs (72 atoms): 456 to 1,088 s each on 16 vCPUs (AMD EPYC, Intel Xeon).", "rev-vdW-DF2 single point on a slab in VASP, with Bader's charges by critic2, 5 runs (72 atoms): 864 to 1,324 s each on 16 vCPUs (AMD EPYC, Intel Xeon).", "RPBE, BEEF-vdW and r²SCAN+rVV10 single points on a slab in VASP, 5 runs (72 atoms): 4,184 to 7,498 s each on 16 vCPUs (AMD EPYC, Intel Xeon).", "rev-vdW-DF2 test for spin in VASP, 5 runs (72 atoms): 856 to 1,288 s each on 16 vCPUs (AMD EPYC, Intel Xeon)."]}